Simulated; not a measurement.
{"formula": "C11H8N2", "space_group": "P-1", "property": "electric field gradients and quadrupole couplings", "method": {"name": "r²SCAN+rVV10", "program": "dft", "known_error": "In our tests on 74 crystals, 83 quadrupole couplings of various elements lay typically 10% from the measured ones, and within 25% four times in five, though small ones can be far off."}, "notes": ["The gradients are for atoms at rest. Vzz is the tensor's principal value of largest size. A coupling is the size of eQVzz/h, for the isotope's tabulated quadrupole moment Q (Stone, IAEA, INDC(NDS)-0833, 2021). A site's number counts its element's sites in the structure's order.", "Our tests had no ²H, and no ¹⁴N in a molecule. Where water or a CH₃, NH₃ or NH₄ group turns, a measured coupling is an average, and can be far smaller.", "The remaining notes are on the crystal's structure and ground state.", "In a crystal of molecules, the gap in r²SCAN+rVV10 was typically 35 to 45% narrower than by G₀W₀ in our tests."], "values": {"sites": {"C1": {"Vzz_1e21_V_per_m2": 2.97, "asymmetry": 0.1}, "C2": {"Vzz_1e21_V_per_m2": 4.65, "asymmetry": 0.22}, "C3": {"Vzz_1e21_V_per_m2": 2.16, "asymmetry": 0.54}, "C4": {"Vzz_1e21_V_per_m2": 3.43, "asymmetry": 0.15}, "C5": {"Vzz_1e21_V_per_m2": 1.84, "asymmetry": 0.28}, "C6": {"Vzz_1e21_V_per_m2": -3.38, "asymmetry": 0.02}, "C7": {"Vzz_1e21_V_per_m2": 3.85, "asymmetry": 0.16}, "C8": {"Vzz_1e21_V_per_m2": 0.77, "asymmetry": 0.67}, "C9": {"Vzz_1e21_V_per_m2": 3.48, "asymmetry": 0.19}, "C10": {"Vzz_1e21_V_per_m2": 2.9, "asymmetry": 0.08}, "C11": {"Vzz_1e21_V_per_m2": -3.36, "asymmetry": 0.05}, "H1": {"Vzz_1e21_V_per_m2": 2.84, "asymmetry": 0.07, "isotope": "2H", "quadrupole_coupling_size_MHz": 0.196, "highest_NQR_line_MHz": 0.15}, "H2": {"Vzz_1e21_V_per_m2": 2.66, "asymmetry": 0.09, "isotope": "2H", "quadrupole_coupling_size_MHz": 0.184, "highest_NQR_line_MHz": 0.142}, "H3": {"Vzz_1e21_V_per_m2": 2.78, "asymmetry": 0.03, "isotope": "2H", "quadrupole_coupling_size_MHz": 0.192, "highest_NQR_line_MHz": 0.146}, "H4": {"Vzz_1e21_V_per_m2": 2.86, "asymmetry": 0.08, "isotope": "2H", "quadrupole_coupling_size_MHz": 0.197, "highest_NQR_line_MHz": 0.152}, "H5": {"Vzz_1e21_V_per_m2": 2.76, "asymmetry": 0.03, "isotope": "2H", "quadrupole_coupling_size_MHz": 0.191, "highest_NQR_line_MHz": 0.144}, "H6": {"Vzz_1e21_V_per_m2": 2.8, "asymmetry": 0.07, "isotope": "2H", "quadrupole_coupling_size_MHz": 0.194, "highest_NQR_line_MHz": 0.149}, "H7": {"Vzz_1e21_V_per_m2": 2.81, "asymmetry": 0.03, "isotope": "2H", "quadrupole_coupling_size_MHz": 0.194, "highest_NQR_line_MHz": 0.147}, "H8": {"Vzz_1e21_V_per_m2": 2.78, "asymmetry": 0.06, "isotope": "2H", "quadrupole_coupling_size_MHz": 0.192, "highest_NQR_line_MHz": 0.147}, "N1": {"Vzz_1e21_V_per_m2": -7.68, "asymmetry": 0.31, "Vzz_axis": "towards a neighbouring C", "isotope": "14N", "quadrupole_coupling_size_MHz": 3.8, "highest_NQR_line_MHz": 3.14}, "N2": {"Vzz_1e21_V_per_m2": -7.95, "asymmetry": 0.21, "Vzz_axis": "towards a neighbouring C", "isotope": "14N", "quadrupole_coupling_size_MHz": 3.93, "highest_NQR_line_MHz": 3.16}}}, "structure": {"cell": {"a": 6.893, "b": 7.163, "c": 9.184, "alpha": 104.69, "beta": 96.84, "gamma": 105.56}, "sites": [["C", "2i", 0.0073, 0.0762, 0.2778], ["C", "2i", 0.0141, 0.6082, 0.3319], ["C", "2i", 0.0666, 0.7434, 0.4853], ["C", "2i", 0.0754, 0.2118, 0.424], ["C", "2i", 0.1745, 0.4974, 0.7616], ["C", "2i", 0.1862, 0.6208, 0.9121], ["C", "2i", 0.2027, 0.0192, 0.7841], ["C", "2i", 0.2749, 0.1637, 0.9429], ["C", "2i", 0.2779, 0.8379, 0.5485], ["C", "2i", 0.3444, 0.9734, 0.6947], ["C", "2i", 0.3683, 0.496, 0.7246], ["H", "2i", 0.1181, 0.0412, 0.2097], ["H", "2i", 0.1439, 0.5869, 0.2811], ["H", "2i", 0.1496, 0.208, 0.9884], ["H", "2i", 0.2389, 0.2837, 0.4664], ["H", "2i", 0.3419, 0.0936, 1.0204], ["H", "2i", 0.3881, 0.8012, 0.4801], ["H", "2i", 0.3959, 0.2995, 0.9454], ["H", "2i", 0.5076, 0.0461, 0.7417], ["N", "2i", 0.2002, 0.721, 0.036], ["N", "2i", 0.4695, 0.501, 0.2983]], "relaxed_in": "r²SCAN+rVV10", "starting_structure": "a measured one from the Crystallography Open Database"}, "ground_state": {"method": "r²SCAN+rVV10", "program": "dft", "energy_above_hull_meV_per_atom": 270, "magnetic_order": "none"}, "notes_on_the_results": {"notes": ["By Löwdin's projections, N1's p orbital along the axis of Vzz holds 1.49 electrons, and the two across it 1.12 each on average; N2's p orbital along the axis of Vzz holds 1.49 electrons, and the two across it 1.11 each on average. These counts move charge from anions to cations, so they compare only between sites with like neighbours, and to about 0.03 electron. In our tests such counts followed large changes of a gradient, but not always those of about 10%.", "The remaining notes are on the crystal's structure and ground state.", "Its volume ends 9% smaller than in the measured structure from which it began. The calculation leaves out thermal and zero-point expansion."]}, "run_times": {"this_property": ["r²SCAN+rVV10 single point with electric field gradients (42 atoms, 112 k-points): 20 s on 16 vCPUs (AMD EPYC).", "r²SCAN+rVV10 single point (42 atoms, 112 k-points): 29 s on 16 vCPUs (Intel Xeon).", "Together these used 13 vCPU-minutes."]}}